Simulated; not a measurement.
{"formula": "BaMg(SO4)2", "space_group": "R-3", "property": "refractive index and optical absorption", "method": {"name": "r²SCAN by independent particles, moved to HSE06's gap, without excitons, local fields, phonons or spin–orbit coupling", "program": "dft", "known_error": "In our tests on 54 crystals with direct gaps over 1.2 eV, it missed the refractive index measured below the gap by 3% on average, while Abbe numbers were about a quarter too high, and absorption near the edge was often only half the measured."}, "notes": ["The onsets share the error of HSE06's gap. In our tests on 19 crystals other than halides to which it gave over 6 eV, HSE06 missed the measured gap, mostly an edge of absorption, by 0.65 eV on average, and was usually too narrow.", "The remaining notes are on the crystal's structure and ground state.", "The gap in r²SCAN is typically 20 to 30% too narrow, by our tests."], "values": {"refractive_index_at_long_wavelengths": 1.64, "electronic_permittivity": 2.7, "refractive_index_at_589_nm": 1.66, "refractive_index_at_589_nm_by_polarisation": {"across c": 1.66, "along c": 1.64}, "birefringence_at_long_wavelengths": 0.021, "birefringence_at_589_nm": 0.022, "abbe_number": 83, "onset_of_direct_absorption_at_1_per_μm_eV": 8.73, "onset_above_band_gap_eV": 0.57, "onset_of_direct_absorption_at_10_per_μm_eV": 8.85, "direct_absorption_at_589_nm_per_μm": 0, "efficiency_of_an_ideal_solar_cell_0.5_μm_thick_by_direct_absorption_percent": 0.0}, "structure": {"cell": {"a": 4.903, "c": 21.958}, "sites": [["Ba", "3a", 0, 0, 0], ["Mg", "3b", 0, 0, 0.5], ["S", "6c", 0, 0, 0.2431], ["O", "6c", 0, 0, 0.3109], ["O", "18f", 0.0249, 0.2986, 0.2227]], "relaxed_in": "r²SCAN", "starting_structure": "a calculated one from the Alexandria database"}, "ground_state": {"method": "r²SCAN", "program": "dft", "energy_above_hull_meV_per_atom": 5, "magnetic_order": "none"}, "notes_on_the_results": {"notes": ["Every transition is moved up by 1.16 eV, which makes the least direct gap 8.23 eV, as in HSE06. The band gap in HSE06 is 8.16 eV, and without phonons nothing is absorbed between the two.", "The transition across r²SCAN's least direct gap, at Γ, is weak: its Kane energy 2|p|²/m is 0.14 eV, as a mean over polarisations (0.21 across c and 0.00 along c). That is summed over the 2 transitions within about 0.03 eV of the lowest. The first transition at that point whose mean Kane energy is 1 eV or more lies 1.58 eV higher.", "Direct absorption that is under 1 per μm, but can still matter in a thick piece, begins at the least direct gap of 8.23 eV.", "The polarisations' onsets lie close together: their spread, from where one reaches 1 per μm to where all do, is 0.03 eV.", "Up to 15 eV, the mean ε₂, smoothed, has 5 peaks, of which the lowest in energy and the most prominent are 2.0 at 9.2 eV, 2.6 at 10.1 eV, 4.1 at 11.8 eV and 3.4 at 13.5 eV."]}, "run_times": {"this_property": ["HSE06 single point (12 atoms, 32 k-points): 10 s on 16 vCPUs (AMD EPYC).", "r²SCAN single point with independent-particle optics, 2 runs (12 atoms, 108 k-points): 10 s (1 k-point for the optics, 31 empty bands) and 6.6 min (44 empty bands) on 4 vCPUs (AMD EPYC).", "Together these used 30 vCPU-minutes."]}}